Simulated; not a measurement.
{"formula": "K2PtCl6", "space_group": "Fm-3m", "property": "point defect", "of": {"defect": "O on Cl's site"}, "method": {"name": "HSE06 supercell at one k-point, with the atoms held where r²SCAN+rVV10 left them after a search in PBEsol, and corrected for its size", "program": "VASP 6.6.1, with our DFT code for the band gap and the permittivities, and pydefect 0.10.1 for the correction"}, "notes": ["Charges from +1 to −1 were calculated, in a supercell of 54 atoms whose images lie 11.8 Å apart. There, at one mean-value k-point, away from Γ, VASP relaxed twelve defect structures with PBEsol, and then, with r²SCAN+rVV10, the best at each charge that the defect held. A relaxation stops, often at its first step in the second functional, once it is predicted to gain under 4 meV more in the first or 8 meV in the second, and that gain is counted. One that runs out of steps may have up to 50 meV left. The size correction (after Kumagai and Oba) uses a static permittivity of 6.7.", "Each charge's spin was chosen at a k-point that splits degenerate levels, and in PBEsol unless another came close there, so a higher one may be the true one. Only the nearest neighbours are listed, so longer bonds may be left out.", "The remaining notes are on the crystal's structure and ground state.", "In our tests on compounds of Rh, Ir, Pd, Pt or Au with oxygen or a halogen, the gap in r²SCAN+rVV10 was typically 30 to 50% narrower than HSE06's, which may itself be too wide.", "With spin–orbit coupling a gap in r²SCAN+rVV10 is usually too narrow, so it needn't be nearer the real one than the gap without."], "caution": "Some of these results are doubtful; see the notes after them.", "structure": {"cell": {"a": 9.661}, "sites": [["K", "8c", 0.25, 0.25, 0.25], ["Pt", "4a", 0, 0, 0], ["Cl", "24e", 0.2407, 0, 0]], "relaxed_in": "r²SCAN+rVV10", "starting_structure": "a measured one from the Crystallography Open Database"}, "values": {"host_band_gap_eV": 3.07, "stable_charges": [1, 0, -1], "transition_levels": [{"charges": "+1/0", "above_valence_band_eV": 0.31, "below_conduction_band_eV": 2.76}, {"charges": "0/-1", "above_valence_band_eV": 2.91, "below_conduction_band_eV": 0.16}]}, "ground_state": {"method": "r²SCAN+rVV10", "program": "our DFT code", "energy_above_hull_meV_per_atom": 0, "magnetic_order": "none"}, "notes_on_the_results": {"notes": ["VASP then ran HSE06 on three of the defect's structures and on the perfect cell, with the atoms held. Those are the states that were stable in r²SCAN or might become so, and the hybrid hasn't tested any other charge. The valence-band top is the perfect cell's highest level, moved by r²SCAN's step from its k-point to the true top, and the gap of 3.1 eV is HSE06's by our DFT code. These values leave out spin–orbit coupling, which narrows the ground state's gap by 0.13 eV.", "As the Fermi level rises through the gap, the defect's charge goes from +1 to 0, then −1. (+1/0) lies 0.31 eV above the valence-band top and 2.76 eV below the conduction-band bottom. (0/−1) lies 2.91 eV above the valence-band top and 0.16 eV below the conduction-band bottom.", "Counting from the valence-band top, the study from r²SCAN+rVV10's energies, in the same gap, has (+1/0) at 0.75 eV; (0/−1) at 2.84 eV.", "At a charge of −1, it has 1 Pt at 1.99 Å and 3 K at 2.86 to 2.92 Å, where Cl had 1 Pt at 2.33 Å, and lies 0.3 Å off the site. At a charge of 0, with one unpaired electron and 88% of the atoms' spin on one O, it has 1 Pt at 1.92 Å, where Cl had 1 Pt at 2.33 Å, and lies 0.3 Å off the site. At a charge of +1, with two unpaired electrons and 67% of the atoms' spin on one O, it has 1 Pt at 1.87 Å, where Cl had 1 Pt at 2.33 Å, and lies 0.3 Å off the site.", "At a charge of +1, HSE06 leaves a force of 1.0 eV/Å, net of any in the perfect cell, on an atom, so that state might gain up to some tenths of an eV by relaxing.", "In the study in r²SCAN, the last electron at a charge of −1 is bound hardly more deeply, if at all, than one that traps itself in the perfect crystal, which gains 0.26 eV with its self-interaction avoided. So it may belong or pass to the host, and that charge may not be stable. In such a compound of Pt, HSE06's gap may be too wide as well as too narrow, and the levels' depths err with it.", "The remaining notes are on the crystal's structure and ground state.", "An estimate puts this formula's other structure higher. It rests on a stored DFT result in our DFT code's r²SCAN, shifted by a fit to the scale of our DFT code's r²SCAN+rVV10. Only the shift depends on a structure that a learned potential relaxed."], "on_the_method": {"known_error": "Only two deep acceptors' levels were checked, which were 0.06 and 0.13 eV deeper than measured."}}, "run_times": {"this_property": ["Our DFT code, r²SCAN single point, 2 runs (9 atoms): 4 s (4×4×4 k-mesh) and 6 s (6×6×6 k-mesh) on 4 vCPUs (AMD EPYC).", "Our DFT code, r²SCAN single point with band energies, 2 runs (9 atoms, 4×4×4 k-mesh): 5 s (bands at 20 k-points) and 6 s (bands at 3 k-points) on 4 vCPUs (AMD EPYC).", "Our DFT code, HSE06 single point (9 atoms, 4×4×4 k-mesh): 14 s on 16 vCPUs (Intel Xeon).", "Our DFT code, r²SCAN single point with band energies (9 atoms, 5×5×5 k-mesh, bands at 4 k-points): 5 s on 4 vCPUs (Intel Xeon).", "Our DFT code, r²SCAN DFPT Γ-point phonons, permittivity and Born charges with their ground state (9 atoms, 4×4×4 k-mesh, further k-points of its own for the field's response): 19 s on 16 vCPUs (Intel Xeon).", "pydefect, finite-size charge corrections, 12 runs: 2 to 3 s each on 4 vCPUs, summing to 28 s.", "Its runs, timed or not, include those on the perfect crystal, and the semilocal search for the defect's structures."]}}